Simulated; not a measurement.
{"formula": "CaZr2F10", "space_group": "C2/c", "property": "relaxed structure and formation energy", "method": {"name": "r²SCAN", "program": "dft", "known_error": "On oxides and halides in our tests, it missed measured formation enthalpies by 0.07 eV per atom and volumes by 1% on average. Its competing phases and elements may have used any of our builds. Put on one zero, their energies agreed within 0.13 meV per atom in nine of ten, but about one magnetic run in fifty ended in another state."}, "notes": ["A learned potential took the relaxation's first steps, and DFT finished it. No distortion of lower symmetry was looked for, except any that an order of spins or orbitals brings, so the crystal may be unstable against one.", "The hull is built from a list of measured and predicted phases of these elements, in the same method. Most of those were relaxed by a learned potential and then loosely by DFT, which in a few left the potential's cell as it was.", "In our tests the cohesive energies of 22 transition metals missed by 0.4 eV per atom on average, and a compound carries its elements' errors in proportion.", "A label such as F1 counts that element's sites, in the structure's order.", "The formation energy is relative to fcc Ca, ω-Zr (lower in r²SCAN than its usual form) and F₂ molecules.", "Our list of phases has no other structure of this formula, so none was compared.", "The gap of a halide in r²SCAN is typically 25 to 35% too narrow, by our tests."], "values": {"formation_energy_eV_per_atom": -4.073, "energy_above_hull_meV_per_atom": 36, "cohesive_energy_eV_per_atom": 5.78, "band_gap_eV": 6.67, "gap_is_direct": true, "least_direct_gap_eV": 6.67, "density_g_per_cm3": 3.67, "volume_Å3_per_atom": 14.36, "magnetic_order": "none", "dimensions_of_bonding": 3, "is_polar": false, "nearest_neighbours_Å": {"Zr–F": 1.99, "Ca–F": 2.26}, "neighbours": {"Ca": "8 F (6 at 2.26 to 2.32 and 2 at 3.00 Å) [2 more F at 3.37 Å]", "Zr": "7 F at 1.99 to 2.16 Å", "F1 and F2": "2 Zr at 2.10 to 2.12 Å (144 to 157° apart)", "F3": "2 Zr at 2.15 and 2.16 Å (114° apart) and 1 Ca at 3.00 Å", "F4, F5 and F6": "1 Zr at 1.99 to 2.01 Å and 1 Ca at 2.26 to 2.32 Å"}, "shortest_distances_of_other_pairs_Å": {"Zr–Zr": 3.61, "Ca–Zr": 3.96}, "lowest_mixture_of_other_formulas": [{"formula": "CaZrF6", "space_group": "P2_1/m", "share_of_atoms": 0.615, "formation_energy_eV_per_atom": -4.149, "structure_is_from": "our own calculations"}, {"formula": "ZrF4", "space_group": "P2_1/c", "share_of_atoms": 0.385, "formation_energy_eV_per_atom": -4.045, "structure_is_from": "the Materials Project"}], "energy_above_that_mixture_meV_per_atom": 36}, "structure": {"cell": {"a": 5.582, "b": 15.822, "c": 8.809, "beta": 106.37}, "sites": [["Ca", "4e", 0, 0.0709, 0.25], ["Zr", "8f", 0.1821, 0.3508, 0.0742], ["F", "4e", 0, 0.3245, 0.25], ["F", "4e", 0, 0.8101, 0.25], ["F", "8f", 0.1206, 0.2167, 0.0673], ["F", "8f", 0.1529, 0.3654, 0.5786], ["F", "8f", 0.1883, 0.0656, 0.0546], ["F", "8f", 0.2389, 0.4551, 0.2064]], "relaxed_in": "r²SCAN", "before_relaxation": {"source": "a guess, made by putting other elements into another crystal's structure, and relaxing or resizing it with learned potentials", "space_group": "C2/c", "cell": {"a": 5.595, "b": 15.985, "c": 8.735, "beta": 106.76}, "sites": [["Ca", "4e", 0, 0.0669, 0.25], ["Zr", "8f", 0.181, 0.35, 0.0732], ["F", "4e", 0, 0.3237, 0.25], ["F", "4e", 0, 0.8101, 0.25], ["F", "8f", 0.1219, 0.2171, 0.0683], ["F", "8f", 0.1527, 0.3661, 0.5831], ["F", "8f", 0.1822, 0.0664, 0.0515], ["F", "8f", 0.2362, 0.4532, 0.2076]]}}, "notes_on_the_results": {"notes": ["Through its 8 F, Ca shares edges with 2 Zr, and corners with 6 Zr. Through its 7 F, Zr shares edges with 1 Ca and 1 Zr, and corners with 3 Ca and 2 Zr.", "The relaxed crystal is itself among the listed phases, one built by analogy with a form of BaZr₂F₁₀.", "No moments survive from a start with parallel spins.", "The band gap is direct, at Γ."]}, "run_times": {"relaxation_and_ground_state": ["The learned potential PET-MAD, first guess at the structure, which DFT may not use (26 atoms): 24 s on 4 vCPUs (AMD EPYC).", "r²SCAN single point (26 atoms, 24 k-points, spin-polarised): 27 s on 4 vCPUs (AMD EPYC).", "r²SCAN single point (26 atoms, 120 k-points): 11 s on 16 vCPUs (AMD EPYC).", "r²SCAN relaxation (26 atoms, 24 k-points, 6 steps): 11 s on 16 vCPUs (AMD EPYC).", "r²SCAN single point with band energies, 2 runs (26 atoms, 24 k-points): 11 s (bands at 15 k-points) and 15 s (bands at 68 k-points) on 16 vCPUs (AMD EPYC).", "Together these used 16 vCPU-minutes."]}}